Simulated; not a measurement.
{"property": "local vibrational modes of a defect", "host": "bulk 2H-WS₂", "formula": "WS2", "defect": "C on a site of S paired with a vacancy of W", "symbol": "C_S–v_W", "charge": "0", "space_group_of_the_host": "P6_3/mmc", "series": ["Local modes of C on a site of S paired with another defect, in bulk 2H-WS₂", "Local modes of C_S–v_W in bulk 2H-WS₂, by charge", "Local modes of C_S–v_W(0) across hosts"], "method": "Every value is calculated by DFT, and not measured, in the plane-wave PAW program VASP 6.6.1, and is in the meta-GGA r²SCAN unless it's under another method's name. The cell has 72 sites, on the measured lattice (Schutte et al., Journal of Solid State Chemistry, 1987, doi:10.1016/0022-4596(87)90057-0), with one mean-value k-point, a cutoff of 500 eV and the PAW files C_GW_new, S_GW and W_sv_GW. Each run began with a rough one in PBEsol. The form and spin that it starts from were the lowest at this charge in HSE06, in a search of many sites, shapes and spins in our DFT code, on an earlier build, in which this charge is stable for some Fermi levels. That leaves out states whose carrier spreads into the host's bands. Such a search misses a lower form in about 4% of cases. r²SCAN relaxed that start, and moved the light atom (C#1) by ±0.02 Å along three axes. The other force constants began as the perfect supercell's in r²SCAN, with guessed springs for new bonds. Those that a local mode needs were then calculated, by further moves along it, until at least 95% of it lay along calculated moves. That analysis is by our own code. To compare methods, the screened hybrid HSE06 and the GGAs PBEsol and RPBE were each set to relax the defect in that cell, and to move it there along the highest of those modes, up to three (only the highest of a degenerate set), allowing for a small change in their shape. All keep that one lattice. Each method's own would change its values. There is no dispersion term, spin–orbit coupling, temperature or zero-point expansion of the lattice.", "lab_check": "For modes of heavier atoms, r²SCAN passed a check against 45 measured lines in semiconductors, with none in an oxide. It found no mode for one. Its harmonic values of the rest were 2.0% off on average and 9% at worst, and its changes between defects in one host were 8% off, with the right sign in 269 of the 270 that were over 3%. HSE06 was about 2% off, and PBEsol and RPBE 3 to 4% too low. Over both H and heavier atoms, 45 isotope shifts were 4.6% off. Most of the measured lines were read in abstracts, reviews and tables, and no mode in a gap of the host's bands was among them.", "known_error": "In 95 defects in oxides, nitrides and other crystals with wide gaps, a cell of about twice this size changed local modes by 0.5% on average and 2.6% at most, but for one that relaxed otherwise. A 2×2×2 k-mesh changed those of about 120 defects by 0.2% on average and 3% at most. Harder PAW files at 950 eV changed 115 defects' modes by 0.5% on average and 7% at most. Moving every atom changed three defects' by at most 0.2%. A mode near a band's edge can count as local in one cell and not in another, and one can be missed if it's weakly localised, above all in a gap, or if it lies mostly on a displaced neighbour. Under 1,000 cm⁻¹ HSE06's values, which come from its forces, are now and then rough. ", "definitions": "A local mode here lies outside the perfect crystal's phonon bands (over 1% above their top, or in a gap and 2.5% clear of them), and has at least 30% of its kinetic energy on the light atoms and their neighbours. The defect's other atoms may have modes of their own, which are given apart, and only where they were calculated and lie over 2% above the bands. The point group is that of the atoms within about 3 Å of the defect, to 0.05 Å. Modes that it makes degenerate are given as one, at their mean, since the cell's shape and its k-points can split them, and can lower the point group too. Wavenumbers are harmonic unless they're called anharmonic, and are for each element's commonest isotope. Whether a mode shows in infrared absorption or Raman scattering isn't calculated. A light atom's force constants and own wavenumbers are with every other atom held, along its three principal axes, and aren't lines of a spectrum. Its quartiles are those of the wavenumbers among which its kinetic energy along that axis is shared once all atoms move. Inside the host's bands these are rough, since they rest mostly on the perfect crystal's force constants, and are no sharp lines. A small v is a vacancy.", "structure_in_r²SCAN": {"shape": "One C lies between the sites, with 3 S at 1.79 to 1.81 Å and 2 W at 2.21 to 2.63 Å. A 6-fold site of W is empty, 1.15 Å from the C. A 3-fold site of S is empty, 3.50 Å from the C. The two empty sites are 2.40 Å apart.", "point_group": "C1", "atoms_Å": {"C#1": "0.000 0.000 0.000", "S#2": "-0.729 -1.093 -1.214", "S#3": "-0.793 -0.496 1.534", "S#4": "0.652 1.469 -0.831", "W#5": "0.838 -2.008 0.411", "W#6": "2.459 0.744 0.560", "S#7": "-2.234 1.608 -0.806", "S#8": "0.931 1.696 2.159", "W#9": "-2.381 -1.934 0.368"}, "largest_force_left_eV/Å": 0.006}, "electrons_in_r²SCAN": {"net_spin_μB": 0, "least_gap_within_one_spin_at_the_k_point_eV": 0.75, "energies_of_other_net_spins_above_it_unrelaxed_eV": {"2 μB": 0.52}}, "top_of_the_host's_phonon_bands_in_r²SCAN": "449 cm⁻¹, from the force constants of a perfect cell of 120 sites. Those lack the long-range field of the longest longitudinal optical waves, which may lie higher, or in a gap. Without that field a gap among the optical bands can also close, and a mode in it then isn't listed.", "local_modes": [{"r²SCAN_wavenumber_cm⁻¹": 819, "degeneracy": 1, "lies": "82% above the host's phonon bands", "shares_of_its_kinetic_energy": {"C#1": 0.86, "S#3": 0.09, "S#4": 0.05}, "moves_for_a_longest_of_1": {"C#1": "0.42 0.54 -0.73", "S#3": "-0.09 -0.04 0.16", "S#4": "-0.05 -0.10 0.10"}, "changes_of_bonds_with_those_moves": {"C#1–S#3": 1.15, "C#1–S#4": -1.07, "C#1–W#5": 0.47, "C#1–W#6": -0.39}, "direction_of_C#1's_move": "43° from the c axis", "isotopes_in_r²SCAN": [{"change": "¹³C in place of ¹²C at C#1", "wavenumber_cm⁻¹": 792, "shift_cm⁻¹": -27.6}], "by_method_cm⁻¹": {"r²SCAN": 819, "HSE06": 875, "PBEsol": 818, "RPBE": 808}, "methods'_range_as_%_of_their_mean": 8.0}, {"r²SCAN_wavenumber_cm⁻¹": 767, "degeneracy": 1, "lies": "71% above the host's phonon bands", "motion": "It mainly stretches S#2–C#1.", "shares_of_its_kinetic_energy": {"C#1": 0.83, "S#2": 0.14}, "moves_for_a_longest_of_1": {"C#1": "0.10 0.79 0.61", "S#2": "-0.10 -0.14 -0.18", "S#3": "0.03 0.00 -0.07", "S#4": "0.00 -0.07 0.00"}, "changes_of_bonds_with_those_moves": {"C#1–S#2": 1.18, "C#1–S#3": -0.33, "C#1–S#4": -0.46, "C#1–W#5": 0.57, "C#1–W#6": -0.45}, "direction_of_C#1's_move": "53° from the c axis", "isotopes_in_r²SCAN": [{"change": "¹³C in place of ¹²C at C#1", "wavenumber_cm⁻¹": 742, "shift_cm⁻¹": -25.0}, {"change": "³⁴S in place of ³²S at S#2", "wavenumber_cm⁻¹": 764, "shift_cm⁻¹": -3.1}], "by_method_cm⁻¹": {"r²SCAN": 767, "HSE06": 802, "PBEsol": 739, "RPBE": 739}, "methods'_range_as_%_of_their_mean": 8.3}, {"r²SCAN_wavenumber_cm⁻¹": 502, "degeneracy": 1, "lies": "12% above the host's phonon bands", "shares_of_its_kinetic_energy": {"C#1": 0.8, "S#2": 0.09, "S#7": 0.05}, "moves_for_a_longest_of_1": {"C#1": "-0.88 0.42 -0.22", "S#2": "0.11 0.06 0.17", "S#3": "0.04 -0.03 -0.05", "S#7": "0.11 -0.07 -0.06"}, "changes_of_bonds_with_those_moves": {"C#1–S#2": -0.45, "C#1–S#3": -0.14, "C#1–S#4": -0.13, "C#1–W#5": 0.78, "C#1–W#6": 0.75}, "direction_of_C#1's_move": "77° from the c axis", "isotopes_in_r²SCAN": [{"change": "¹³C in place of ¹²C at C#1", "wavenumber_cm⁻¹": 487, "shift_cm⁻¹": -15.2}, {"change": "³⁴S in place of ³²S at S#2", "wavenumber_cm⁻¹": 500, "shift_cm⁻¹": -1.3}], "by_method_cm⁻¹": {"r²SCAN": 502, "HSE06": 511, "PBEsol": 481, "RPBE": 482}, "methods'_range_as_%_of_their_mean": 6.0}, {"r²SCAN_wavenumber_cm⁻¹": 456, "degeneracy": 1, "lies": "2% above the host's phonon bands, but so near them that the longest longitudinal optical waves, which the cell lacks, may reach it", "motion": "It's mostly a motion of other atoms, with under a tenth of its kinetic energy on C#1.", "shares_of_its_kinetic_energy": {"S#7": 0.46, "S#3": 0.12, "S#2": 0.11, "S#4": 0.08}, "moves_for_a_longest_of_1": {"C#1": "-0.02 -0.17 -0.04", "S#2": "-0.14 -0.08 -0.47", "S#3": "-0.13 0.06 0.49", "S#4": "-0.06 0.35 -0.24", "S#7": "0.77 -0.19 -0.61"}, "changes_of_bonds_with_those_moves": {"C#1–S#2": 0.29, "C#1–S#3": 0.44, "C#1–S#4": 0.5, "C#1–W#5": -0.11}, "isotopes_in_r²SCAN": [{"change": "³⁴S in place of ³²S at S#7", "no_value": "It then mixes with other modes, or no longer counts as local."}]}, {"r²SCAN_wavenumber_cm⁻¹": 276, "degeneracy": 1, "lies": "in the gap between the host's phonon bands, from 190 to 299 cm⁻¹", "motion": "It's mostly a motion of other atoms, with under a tenth of its kinetic energy on C#1.", "shares_of_its_kinetic_energy": {"S#3": 0.4, "S#4": 0.18, "S#8": 0.1, "S#2": 0.05, "W#5": 0.05, "C#1": 0.03, "S#7": 0.02}, "moves_for_a_longest_of_1": {"C#1": "0.06 -0.01 -0.44", "S#2": "-0.26 -0.03 -0.23", "S#3": "0.76 -0.64 -0.10", "S#4": "0.46 -0.07 -0.49", "W#5": "-0.08 0.08 0.09", "W#6": "-0.08 0.03 0.01", "S#7": "-0.13 0.10 -0.17", "S#8": "0.37 0.29 0.14"}, "changes_of_bonds_with_those_moves": {"C#1–S#3": 0.16, "C#1–S#4": 0.12}, "isotopes_in_r²SCAN": [{"change": "¹³C in place of ¹²C at C#1", "wavenumber_cm⁻¹": 276, "shift_cm⁻¹": -0.3}, {"change": "³⁴S in place of ³²S at S#3", "wavenumber_cm⁻¹": 273, "shift_cm⁻¹": -3.3}]}, {"r²SCAN_wavenumber_cm⁻¹": 257, "degeneracy": 1, "lies": "in the gap between the host's phonon bands, from 190 to 299 cm⁻¹", "motion": "It's mostly a motion of other atoms, with under a tenth of its kinetic energy on C#1.", "shares_of_its_kinetic_energy": {"S#2": 0.36, "S#4": 0.27, "W#9": 0.09, "C#1": 0.09, "S#3": 0.04, "W#5": 0.04}, "moves_for_a_longest_of_1": {"C#1": "-0.58 -0.49 -0.30", "S#2": "0.00 -0.89 -0.45", "S#3": "-0.07 -0.34 -0.08", "S#4": "-0.66 -0.46 0.36", "W#5": "-0.07 0.12 0.02", "S#7": "0.03 -0.08 0.09", "S#8": "0.21 -0.06 0.02", "W#9": "0.14 0.16 0.02"}, "changes_of_bonds_with_those_moves": {"C#1–S#2": 0.12, "C#1–S#4": -0.31, "C#1–W#5": -0.3, "C#1–W#6": 0.73}, "isotopes_in_r²SCAN": [{"change": "¹³C in place of ¹²C at C#1", "wavenumber_cm⁻¹": 256, "shift_cm⁻¹": -1.0}]}], "light_atoms_in_r²SCAN": [{"atom": "C#1", "neighbours_Å": {"S#2": 1.789, "S#3": 1.797, "S#4": 1.809, "W#5": 2.214, "W#6": 2.63}, "principal_axes": [{"axis": "0.42 0.64 -0.64", "force_constant_eV/Å²": 25.9, "own_wavenumber_cm⁻¹": 767, "quartiles_cm⁻¹": [820, 820, 820]}, {"axis": "0.01 -0.71 -0.71", "force_constant_eV/Å²": 22.1, "own_wavenumber_cm⁻¹": 708, "quartiles_cm⁻¹": [770, 770, 770]}, {"axis": "0.91 -0.29 0.31", "force_constant_eV/Å²": 9.94, "own_wavenumber_cm⁻¹": 475, "quartiles_cm⁻¹": [500, 500, 500]}]}], "bonds_by_method_Å": {"mean from C#1 to S#2, S#3 and S#4": {"r²SCAN": 1.798, "HSE06": 1.788, "PBEsol": 1.802, "RPBE": 1.808}}, "host_crystal": {"primitive_cell_Å": ["3.1530 0.0000 0.0000", "-1.5765 2.7306 0.0000", "0.0000 0.0000 12.3230"], "supercell_matrices": {"72 sites": [[-2, 2, 0], [-4, -2, 0], [1, 0, 1]]}}, "run_times": ["r²SCAN relaxation, force constants and local modes, in VASP, in the small cell (71 atoms): 6,392 s on 16 vCPUs (AMD EPYC).", "HSE06 relaxation and displacements, in VASP, in the small cell (71 atoms): 2,042 s on 32 vCPUs (Intel Xeon).", "PBEsol relaxation and displacements, in VASP, in the small cell (71 atoms): 418 s on 16 vCPUs (AMD EPYC).", "RPBE relaxation and displacements, in VASP, in the small cell (71 atoms): 412 s on 16 vCPUs (AMD EPYC).", "r²SCAN single point at another spin, in VASP, in the small cell (71 atoms): 215 s on 16 vCPUs (AMD EPYC)."]}